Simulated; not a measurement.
{"formula": "C5H5Cl2N3", "space_group": "Iba2", "property": "band gap", "method": {"name": "HSE06, without phonons or spin–orbit coupling, but for the values that name the coupling", "program": "dft", "known_error": ""}, "notes": ["HSE06's band edges were sought on its k-mesh, at points where the ground state's bands lie at or near their edges, and where its own levels pointed to a narrower gap. So a place that symmetry doesn't fix is usually taken from those bands, and is only rough.", "Coordinates of k are in the reciprocal axes of the conventional cell."], "structure": {"cell": {"a": 11.432, "b": 23.038, "c": 4.897}, "sites": [["C", "8c", 0.1441, 0.133, 0], ["C", "8c", 0.1719, 0.3473, 0.28], ["C", "8c", 0.179, 0.4161, 0.6291], ["C", "8c", 0.2002, 0.092, 0.1595], ["C", "8c", 0.2081, 0.164, 0.8104], ["H", "8c", 0.0278, 0.339, 0.0452], ["H", "8c", 0.0316, 0.4444, 0.8049], ["H", "8c", 0.0512, 0.1406, 0.0229], ["H", "8c", 0.1417, 0.2939, 0.9551], ["H", "8c", 0.1548, 0.4698, 0.9553], ["N", "8c", 0.1029, 0.3184, 0.1001], ["N", "8c", 0.1171, 0.4554, 0.7809], ["N", "8c", 0.1186, 0.3865, 0.4406], ["Cl", "8c", 0.1238, 0.0518, 0.3992], ["Cl", "8c", 0.1402, 0.2146, 0.6]], "relaxed_in": "r²SCAN+rVV10", "starting_structure": "a measured one from the Crystallography Open Database"}, "values": {"band_gap_eV": 3.66, "gap_type": "indirect", "valence_top_at": "zone-boundary point k = (0, 1, 0)", "conduction_bottom_at": "near k = (0, 0.17, 0.43)", "least_direct_gap_eV": 3.82, "least_direct_gap_at": "near k = (0, 1, 0.35)", "band_gap_with_spin_orbit_eV": 3.66}, "ground_state": {"method": "r²SCAN+rVV10", "program": "dft", "energy_above_hull_meV_per_atom": 211, "band_gap_eV": 2.88, "magnetic_order": "none"}, "notes_on_the_results": {"notes": ["Spin–orbit coupling doesn't change the gap in r²SCAN on this structure, and so is taken not to change HSE06's."]}, "run_times": {"this_property": ["HSE06 single point with band energies (60 atoms, 15 k-points, bands at 7 k-points): 2.0 min on 16 vCPUs (Intel Xeon).", "r²SCAN single point (60 atoms, 15 k-points): 33 s on 4 vCPUs (Intel Xeon).", "r²SCAN single point (60 atoms, 64 k-points): 42 s on 16 vCPUs (Intel Xeon).", "r²SCAN single point with band energies, 2 runs (60 atoms, 15 k-points): 25 s (bands at 20 k-points) and 47 s (bands at 36 k-points) on 16 vCPUs (Intel Xeon).", "r²SCAN+SOC single point with band energies (60 atoms, 15 k-points, with a search for the band edges over many further k-points): 4.0 min on 16 vCPUs (Intel Xeon).", "Together these used 2.1 vCPU-hours.", "Of these, the runs added for a study of the band edges with spin–orbit coupling (methods run: r²SCAN, r²SCAN+SOC) used 96 vCPU-minutes.", "A calculation may also rest on runs that weren't added for it."]}}